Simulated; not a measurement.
{"formula": "Rb2LiBrF6", "space_group": "Pmmn", "property": "spin–orbit splittings at the band edges", "method": {"name": "r²SCAN with spin–orbit coupling", "program": "dft", "known_error": "In our tests on 11 semiconductors with no atom heavier than tellurium, r²SCAN's split-off energies were typically 5% under the measured ones (in Carrier and Wei, arXiv:cond-mat/0403409), while its gaps are usually too narrow, and its spin splittings have had only one test against measurement (Sakano et al., arXiv:1205.3005)."}, "notes": ["The bands, and so the gap, were made self-consistent with spin–orbit coupling, with no atom moved.", "The crystal has an inversion, which with time reversal keeps every level twofold, so no band's spins are split.", "Coordinates of k are in the reciprocal axes of the conventional cell.", "The remaining notes are on the crystal's structure and ground state.", "The gap of a halide in r²SCAN is typically 25 to 35% too narrow, by our tests."], "values": {"r²SCAN_gap_without_the_coupling_eV": 3.55, "r²SCAN_gap_with_the_coupling_eV": 3.52, "valence_top_at": "Γ", "conduction_bottom_at": "zone-boundary point k = (0.5, 0.5, 0)", "valence_spin_splitting_meV": 0, "valence_spin_splitting_coefficient_α_eV_Å": 0, "conduction_spin_splitting_meV": 0, "conduction_spin_splitting_coefficient_α_eV_Å": 0}, "structure": {"origin_choice": 2, "cell": {"a": 6.576, "b": 8.042, "c": 6.24}, "sites": [["Rb", "4e", 0.25, 0.0066, 0.1361], ["Li", "2a", 0.25, 0.25, 0.7069], ["Br", "2b", 0.25, 0.75, 0.6151], ["F", "4e", 0.25, 0.5124, 0.6218], ["F", "4f", 0.03, 0.25, 0.885], ["F", "4f", 0.0398, 0.25, 0.3917]], "relaxed_in": "r²SCAN", "starting_structure": "a calculated one from the Alexandria database"}, "ground_state": {"method": "r²SCAN", "program": "dft", "energy_above_hull_meV_per_atom": 56, "magnetic_order": "none"}, "notes_on_the_results": {"notes": ["Without the coupling, neither edge is a threefold level that lies clear of the other bands, so no split-off energy is given."]}, "run_times": {"this_property": ["r²SCAN+SOC single point with band energies (20 atoms, 36 k-points, with a search for the band edges over many further k-points): 26 s on 16 vCPUs (Intel Xeon)."]}}